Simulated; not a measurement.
{"formula": "NaYS2", "space_group": "R-3m", "property": "electric field gradients and quadrupole couplings", "method": {"name": "r²SCAN", "program": "dft", "known_error": "In our tests on 74 crystals, 83 quadrupole couplings of various elements lay typically 10% from the measured ones, and within 25% four times in five, though small ones can be far off."}, "notes": ["The gradients are for atoms at rest. Vzz is the tensor's principal value of largest size. A coupling is the size of eQVzz/h, for the isotope's tabulated quadrupole moment Q (Stone, IAEA, INDC(NDS)-0833, 2021).", "The remaining notes are on the crystal's structure and ground state.", "The gap in r²SCAN is typically 20 to 30% too narrow, by our tests."], "caution": "The crystal's structure or ground state is in some doubt; see the notes after the results.", "structure": {"cell": {"a": 3.976, "c": 19.862}, "sites": [["Na", "3a", 0, 0, 0], ["Y", "3b", 0, 0, 0.5], ["S", "6c", 0, 0, 0.2428]], "relaxed_in": "r²SCAN", "starting_structure": "a measured one from the Crystallography Open Database"}, "values": {"sites": {"Na": {"Vzz_1e21_V_per_m2": -0.134, "asymmetry": 0.0, "Vzz_axis": "along c", "isotope": "23Na", "quadrupole_coupling_size_MHz": 0.337, "highest_NQR_line_MHz": 0.168}, "Y": {"Vzz_1e21_V_per_m2": 1.48, "asymmetry": 0.0}, "S": {"Vzz_1e21_V_per_m2": -0.05, "asymmetry": 0.0, "isotope": "33S", "quadrupole_coupling_size_MHz": 0.084, "highest_NQR_line_MHz": 0.042}}}, "ground_state": {"method": "r²SCAN", "program": "dft", "energy_above_hull_meV_per_atom": 0, "magnetic_order": "none"}, "notes_on_the_results": {"notes": ["The remaining notes are on the crystal's structure and ground state.", "Learned potentials relaxed some other structures of this formula and put them higher, and DFT didn't calculate them, so one may still be lower."]}, "run_times": {"this_property": ["r²SCAN single point with electric field gradients (4 atoms, 500 k-points): 4 s on 4 vCPUs (AMD EPYC)."]}}